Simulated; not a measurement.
{"formula": "C6H6AsBrO3", "space_group": "P2_1/c", "property": "spin–orbit splittings at the band edges", "method": {"name": "r²SCAN with spin–orbit coupling", "program": "dft", "known_error": "In our tests on 11 semiconductors with no atom heavier than tellurium, r²SCAN's split-off energies were typically 5% under the measured ones (in Carrier and Wei, arXiv:cond-mat/0403409), while its gaps are usually too narrow, and its spin splittings have had only one test against measurement (Sakano et al., arXiv:1205.3005)."}, "notes": ["The bands, and so the gap, were made self-consistent with spin–orbit coupling, with no atom moved.", "The crystal has an inversion, which with time reversal keeps every level twofold, so no band's spins are split.", "Coordinates of k are in the reciprocal axes of the conventional cell.", "The remaining notes are on the crystal's structure and ground state.", "In a crystal of molecules, the gap in r²SCAN+rVV10 was typically 35 to 45% narrower than by G₀W₀ in our tests."], "structure": {"cell": {"a": 9.295, "b": 9.06, "c": 10.074, "beta": 116.05}, "sites": [["C", "4e", 0.0243, 0.1757, 0.4288], ["C", "4e", 0.0328, 0.0846, 0.3217], ["C", "4e", 0.1531, 0.1784, 0.5682], ["C", "4e", 0.164, -0.005, 0.3493], ["C", "4e", 0.2849, 0.0884, 0.5971], ["C", "4e", 0.2913, 0.5041, 0.9893], ["H", "4e", 0.081, 0.7419, 0.0944], ["H", "4e", 0.1502, 0.2491, 0.6536], ["H", "4e", 0.1689, 0.5743, 0.7641], ["H", "4e", 0.3932, 0.5759, 0.0127], ["H", "4e", 0.4241, 0.7145, 0.2723], ["H", "4e", 0.4282, 0.1425, 0.9904], ["As", "4e", 0.4639, 0.093, 0.7854], ["O", "4e", 0.381, 0.6862, 0.7282], ["O", "4e", 0.4135, 0.1996, 0.8997], ["O", "4e", 0.4662, 0.0726, 0.1478], ["Br", "4e", 0.1411, 0.5797, 0.3702]], "relaxed_in": "r²SCAN+rVV10", "starting_structure": "a measured one from the Crystallography Open Database"}, "values": {"r²SCAN_gap_without_the_coupling_eV": 4.2, "r²SCAN_gap_with_the_coupling_eV": 4.18, "valence_top_at": "near k = (0.46, 0, 0.04)", "conduction_bottom_at": "near k = (0.5, 0.25, 0)", "valence_spin_splitting_meV": 0, "valence_spin_splitting_coefficient_α_eV_Å": 0, "conduction_spin_splitting_meV": 0, "conduction_spin_splitting_coefficient_α_eV_Å": 0}, "ground_state": {"method": "r²SCAN+rVV10", "program": "dft", "energy_above_hull_meV_per_atom": 245, "magnetic_order": "none"}, "notes_on_the_results": {"notes": ["Without the coupling, neither edge is a threefold level that lies clear of the other bands, so no split-off energy is given."]}, "run_times": {"this_property": ["r²SCAN single point, 2 runs (68 atoms): 16 s (16 k-points) and 30 s (48 k-points) on 16 vCPUs (Intel Xeon).", "r²SCAN single point with band energies, 2 runs (68 atoms, 16 k-points): 45 s (bands at 37 k-points) and 54 s (bands at 59 k-points) on 16 vCPUs (Intel Xeon).", "r²SCAN+SOC single point with band energies (68 atoms, 16 k-points, with a search for the band edges over many further k-points): 78 s on 16 vCPUs (Intel Xeon).", "Together these used 59 vCPU-minutes."]}}